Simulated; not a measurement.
{"formula": "TiCoZn", "space_group": "Cmcm", "property": "altermagnetism and spin splitting", "method": {"name": "r²SCAN", "program": "dft", "known_error": "Its classing of a given order agreed with a second analysis for all 137 antiferromagnets in our tests, so it is as sure as the calculated order and structure."}, "notes": ["The remaining notes are on the crystal's structure and ground state.", "r²SCAN puts the magnetic metals Cr, Fe and Co too low in energy beside many of their compounds, so one that has been made can seem unstable, most of all where that element is among its competing phases."], "caution": "The crystal's structure or ground state is in some doubt; see the notes after the results.", "structure": {"cell": {"a": 3.975, "b": 8.181, "c": 4.91}, "sites": [["Ti", "4c", 0, 0.2954, 0.25], ["Co", "4c", 0, 0.6063, 0.25], ["Zn", "4a", 0, 0, 0]], "relaxed_in": "r²SCAN", "starting_structure": "a calculated one from the Alexandria database"}, "values": {"is_altermagnet": false, "largest_spin_moment_within_a_sphere_μB": 0.72}, "ground_state": {"method": "r²SCAN", "program": "dft", "energy_above_hull_meV_per_atom": 78, "magnetic_order": "antiferromagnetic", "kind_of_order_is_decided_in_this_method": false}, "notes_on_the_results": {"notes": ["In the calculated order, spins are parallel out to 3.01 Å, and opposed in all of the Co–Co pairs at 3.94 Å and in none at 3.97 Å. The real crystal's pattern can be another.", "It isn't an altermagnet, since a translation takes one spin's atoms to the other's, which makes the two spins' bands the same at every k-point. None of the orders that were searched is one.", "The remaining notes are on the crystal's structure and ground state.", "The magnetic order is undecided, since the lowest states are too close to rank with confidence. DFT often gives a metal weak moments that the real one lacks, so this one's may not be real."]}}